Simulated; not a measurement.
{"material": "amorphous Ti₆₁La₃₁Si₈ oxide", "family": "optical oxide films and glasses", "design": {"base": "Ti", "second": "La", "second_percent": 31, "third": "Si", "third_percent": 8, "fourth": null, "fourth_percent": 0}, "nominal_atomic_percent": {"La": 10.9, "O": 64.85, "Si": 2.81, "Ti": 21.44}, "method": "One cell of this glass, which learned potentials quenched from the melt and DFT then relaxed. One cell's values scatter about the glass's. Springs kept the hot anions from pairing. So fast a quench leaves more disorder than a real glass has, and the composition may really crystallise or unmix. VASP then calculated the cells in r²SCAN+rVV10 at one k-point, without spin. A cell counts as relaxed if no force is over 0.15 eV/Å. A learned potential proposes how the ions follow a strain or a field, and directions in which it slides are pinned. That can leave one cell's modulus a fifth too high. The moduli are Voigt's averages, an upper bound. Neighbours are counted within 1.32 times the cation's usual distance to its three nearest anions, and their means are over the cations. The mean bond length averages each kind of bond's median. The formation energy is from the elements' crystals and molecules, whose runs had their own cutoff and k-meshes, with no correction. The electrons' responses are plain r²SCAN's. The spectrum is of independent electrons on a finer mesh, with the empty bands raised by HSE06's shift. Tauc's line is fitted where α is 30,000 to 200,000 per cm, and no gap is given where it ends well below the cells' lowest transitions. The index is at 633 nm, from ε∞ in a finite field, with that spectrum's dispersion.", "check_against_measurements": {"summary": "Against measurements on dense films and bulk glasses of oxides and oxynitrides, this method's mean error, and its root-mean-square error in a change, were: density 1% low and 5% (45 cases); Young's modulus 18% low and 21% (29 cases); index 1% high and 3% (34 cases); dielectric constant κ 3% low and 37% (76 cases); Tauc gap 13% low and 23% (31 cases, and 1 with no value). Over amorphous materials of all sorts, they were 1% high and 2% for 50 bond lengths, and 1% high and 13% for 53 coordination numbers. No formation energy or thermal conductivity was compared.", "properties": {"density": {"bar": "met", "least_change_taken_as_resolved": "12%"}, "Young's modulus": {"bar": "missed, with an error in a change of 21% (23% among films), against a bar of 11% and 64% for predicting no change", "least_change_taken_as_resolved": "26%"}, "refractive index": {"bar": "missed, with an error in a change of 4.1% among films, against a bar of 3.5% and 19% for predicting no change", "least_change_taken_as_resolved": "7%"}, "dielectric constant κ": {"bar": "missed, with an error in a change of 37% (45% among films), against a bar of 15% and 90% for predicting no change", "least_change_taken_as_resolved": "57%"}, "Tauc gap": {"bar": "missed, with an error in a change of 23%, against a bar of 9% and 39% for predicting no change", "least_change_taken_as_resolved": "26%"}, "mean bond length": {"bar": "missed, with an error in a change of 2.7% among films, against a bar of 2% and 22% for predicting no change", "least_change_taken_as_resolved": "4%"}, "mean coordination number": {"bar": "missed, with an error in a change of 13% (15% among films), against a bar of 10% and 69% for predicting no change", "least_change_taken_as_resolved": "17%"}}}, "known_limit": "In the comparison with measurements, five of nine films with much La or Zr had a calculated κ of 1.6 to 1.8 times the measured one, though two of LaLuO₃ had a third too little. So a rise in κ that comes from adding either may not be real.", "atoms_in_the_cell": {"La": 12, "O": 66, "Si": 2, "Ti": 22}, "density_g_per_cm3": 4.794, "youngs_modulus_gpa": 91.985, "mean_coordination": 6.056, "mean_bond_length_angstrom": 2.144, "formation_energy_ev_per_atom": -3.489, "static_dielectric_constant": 22.517, "refractive_index": 2.181, "tauc_gap_ev": 4.388, "bulk_modulus_gpa": 101.021, "shear_modulus_gpa": 34.113, "electronic_dielectric_constant": 4.543, "hse06_gap_between_levels_at_gamma_ev": 4.446, "failures": [], "structure_from_the_learned_potential": {"cubic_cell_side_angstrom": 10.987, "positions_angstrom": {"La": [[4.923, 0.392, 9.445], [10.644, 7.272, 2.078], [1.121, 4.815, 9.092], [5.39, 4.515, 9.095], [10.216, 8.086, 6.633], [4.342, 9.252, 6.108], [8.562, 2.078, 9.721], [2.628, 1.222, 3.301], [6.755, 7.909, 3.135], [9.821, 0.406, 2.581], [8.233, 9.484, 0.052], [1.005, 0.122, 9.904]], "O": [[8.59, 4.359, 8.747], [5.413, 9.171, 8.5], [4.824, 1.831, 2.554], [6.242, 9.554, 1.219], [0.566, 5.393, 0.425], [5.985, 10.174, 3.981], [10.666, 3.648, 7.631], [3.313, 5.664, 2.275], [10.655, 4.573, 5.434], [6.973, 5.964, 4.71], [6.218, 2.241, 8.707], [6.986, 3.739, 10.949], [6.861, 8.238, 6.42], [8.451, 2.145, 7.041], [8.828, 8.252, 8.994], [2.133, 3.233, 1.932], [0.341, 9.097, 8.623], [4.388, 6.507, 10.269], [0.955, 2.853, 10.689], [0.574, 5.087, 2.981], [9.445, 3.622, 0.593], [8.836, 8.894, 2.295], [9.576, 0.417, 0.205], [2.17, 4.738, 6.941], [0.793, 9.954, 6.142], [3.242, 1.32, 10.774], [3.128, 7.81, 7.873], [8.944, 10.037, 6.931], [4.907, 5.906, 6.796], [2.861, 10.78, 8.085], [1.455, 10.601, 1.122], [6.946, 4.206, 6.7], [2.535, 8.758, 4.606], [6.773, 6.404, 8.557], [10.495, 2.749, 2.846], [6.348, 0.152, 6.631], [9.04, 5.449, 2.647], [10.586, 6.61, 8.861], [6.341, 2.212, 4.954], [3.168, 0.399, 5.458], [4.444, 7.787, 1.883], [7.391, 0.838, 2.739], [8.735, 6.096, 6.864], [3.879, 10.429, 2.292], [1.914, 2.209, 7.513], [0.237, 1.564, 5.764], [0.834, 10.634, 3.616], [4.554, 3.935, 0.707], [7.402, 10.787, 9.168], [6.419, 6.087, 1.501], [10.388, 0.859, 8.331], [2.706, 5.938, 4.654], [2.275, 3.29, 4.724], [4.602, 3.226, 6.909], [6.126, 1.154, 0.468], [4.797, 7.667, 4.44], [8.863, 0.376, 4.827], [3.176, 3.923, 9.588], [8.497, 3.67, 4.846], [10.546, 8.448, 0.047], [10.928, 8.208, 4.414], [6.978, 3.735, 2.552], [4.813, 4.327, 4.41], [1.916, 8.042, 2.201], [8.54, 6.227, 10.895], [3.251, 9.274, 10.46]], "Si": [[1.038, 9.399, 4.609], [10.441, 8.115, 9.491]], "Ti": [[9.74, 0.844, 6.652], [3.799, 4.704, 5.984], [9.896, 4.197, 3.778], [3.306, 7.334, 3.501], [4.073, 8.095, 9.245], [0.239, 3.82, 1.16], [8.509, 6.13, 9.023], [8.046, 4.839, 1.036], [7.106, 0.567, 4.555], [6.299, 2.459, 6.85], [4.674, 6.16, 1.085], [2.896, 2.998, 0.13], [1.929, 0.527, 6.732], [6.602, 4.132, 4.331], [7.266, 9.849, 7.618], [2.26, 4.608, 3.383], [9.076, 4.14, 6.708], [1.058, 3.296, 6.301], [2.757, 9.397, 1.278], [5.844, 2.775, 1.377], [5.71, 0.008, 2.116], [6.762, 6.413, 6.532]]}}, "structure_relaxed_by_dft": {"cubic_cell_side_angstrom": 10.99, "positions_angstrom": {"La": [[4.944, 0.367, 9.466], [10.644, 7.267, 2.07], [1.062, 4.76, 9.098], [5.382, 4.512, 9.098], [10.208, 8.094, 6.625], [4.354, 9.276, 6.107], [8.536, 2.061, 9.747], [2.621, 1.218, 3.272], [6.742, 7.926, 3.116], [9.815, 0.394, 2.591], [8.235, 9.476, 0.057], [1.02, 0.124, 9.912]], "O": [[8.635, 4.355, 8.76], [5.427, 9.16, 8.515], [4.824, 1.831, 2.541], [6.239, 9.571, 1.212], [0.531, 5.381, 0.416], [5.976, 10.187, 3.974], [10.669, 3.618, 7.612], [3.327, 5.669, 2.287], [10.66, 4.548, 5.434], [6.967, 5.964, 4.711], [6.204, 2.232, 8.712], [6.972, 3.76, 10.944], [6.896, 8.229, 6.431], [8.452, 2.164, 7.046], [8.842, 8.251, 8.989], [2.14, 3.237, 1.933], [0.353, 9.119, 8.613], [4.397, 6.528, 10.266], [0.949, 2.83, 10.707], [0.572, 5.072, 2.974], [9.431, 3.612, 0.594], [8.831, 8.88, 2.296], [9.55, 0.404, 0.23], [2.165, 4.725, 6.943], [0.798, 9.957, 6.145], [3.26, 1.334, 10.761], [3.157, 7.844, 7.839], [8.953, 10.051, 6.942], [4.916, 5.911, 6.787], [2.893, 10.782, 8.076], [1.469, 10.64, 1.131], [6.946, 4.215, 6.725], [2.54, 8.759, 4.602], [6.788, 6.389, 8.568], [10.491, 2.73, 2.848], [6.36, 0.134, 6.633], [9.045, 5.447, 2.642], [10.61, 6.62, 8.851], [6.354, 2.224, 4.965], [3.172, 0.395, 5.441], [4.447, 7.795, 1.884], [7.393, 0.84, 2.758], [8.751, 6.086, 6.873], [3.881, 10.426, 2.288], [1.924, 2.199, 7.519], [0.243, 1.558, 5.779], [0.834, 10.635, 3.616], [4.547, 3.95, 0.702], [7.408, 10.781, 9.178], [6.42, 6.09, 1.499], [10.377, 0.863, 8.36], [2.689, 5.944, 4.663], [2.268, 3.288, 4.719], [4.602, 3.242, 6.908], [6.155, 1.169, 0.468], [4.799, 7.662, 4.453], [8.866, 0.394, 4.842], [3.146, 3.967, 9.606], [8.485, 3.705, 4.851], [10.574, 8.458, 0.041], [10.934, 8.209, 4.414], [6.975, 3.733, 2.549], [4.798, 4.336, 4.406], [1.917, 8.047, 2.191], [8.565, 6.228, 10.905], [3.245, 9.295, 10.452]], "Si": [[1.043, 9.403, 4.613], [10.464, 8.126, 9.483]], "Ti": [[9.743, 0.857, 6.676], [3.786, 4.726, 5.988], [9.898, 4.19, 3.781], [3.311, 7.336, 3.511], [4.074, 8.107, 9.24], [0.221, 3.81, 1.168], [8.527, 6.129, 9.031], [8.046, 4.849, 1.039], [7.105, 0.569, 4.576], [6.283, 2.469, 6.859], [4.672, 6.174, 1.082], [2.891, 3.006, 0.128], [1.949, 0.518, 6.732], [6.59, 4.136, 4.326], [7.28, 9.835, 7.626], [2.262, 4.61, 3.386], [9.073, 4.135, 6.717], [1.06, 3.277, 6.293], [2.755, 9.404, 1.272], [5.845, 2.793, 1.36], [5.715, 0.025, 2.13], [6.767, 6.397, 6.538]]}}, "run_times": ["melt and quench on the learned potential PET-MAD-S 1.6 (with VASP's single points, to correct its pressure), 6 runs (97 to 102 atoms): 6,515 to 10,805 s each on 4 vCPUs (AMD EPYC).", "r²SCAN+rVV10 relaxation in VASP, 6 runs (97 to 102 atoms): 587 to 2,002 s each on 16 vCPUs (AMD EPYC).", "r²SCAN response to a field in VASP, 4 runs (97 to 102 atoms): 2,626 to 3,857 s each on 16 vCPUs (AMD EPYC).", "r²SCAN+rVV10 force constants in VASP, 4 runs (97 to 102 atoms): 743 to 1,261 s each on 16 vCPUs (AMD EPYC, Intel Xeon).", "r²SCAN+rVV10 elastic constants in VASP, 6 runs (97 to 102 atoms): 1,671 to 2,525 s each on 16 vCPUs (AMD EPYC, Intel Xeon).", "HSE06 levels in VASP, 4 runs (97 to 102 atoms): 330 to 512 s each on 16 vCPUs (AMD EPYC, Intel Xeon).", "r²SCAN optical spectrum in VASP, 4 runs (97 to 102 atoms): 1,124 to 1,497 s each on 16 vCPUs (AMD EPYC, Intel Xeon)."]}